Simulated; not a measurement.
{"formula": "SrCr(AsO4)2", "space_group": "C2/m", "property": "magnetocrystalline anisotropy and orbital moments", "method": {"name": "r²SCAN with spin–orbit coupling, in the projected form, by second variation", "program": "dft", "known_error": "Our tests hardly cover such a crystal, and so don't give its error. r²SCAN has no unique form for spins that can tilt. On 60 random magnets with small cells, in the DFT code but with older PAW data and coarser k-meshes, the spin–orbit part in its multicollinear form, which we trust less, differed from the projected form's by a median of 21%, and had the other sign for 6. In the projected form, second variation came within 10% of self-consistent runs for 56 of the 58 of those that had both."}, "notes": ["These values belong to the calculated collinear order, which may well not be the real one, and another order would have others.", "In the calculated order, spins are opposed in half of the Cr–Cr pairs at 4.81 Å and in all at 5.40 Å. The real crystal's pattern can be another.", "The anisotropy is for 0 K, and includes the dipolar energy. We haven't tested the orbital moments against measurements.", "An element's sites are numbered as they come in the structure.", "The remaining notes are on the crystal's structure and ground state.", "r²SCAN+U can choose the wrong magnetic order, or give one to a crystal that really has none."], "caution": "Some of these results are doubtful; see the notes after them.", "structure": {"cell": {"a": 7.956, "b": 5.403, "c": 7.424, "beta": 94.3}, "sites": [["Sr", "2a", 0, 0, 0], ["Cr", "2c", 0, 0, 0.5], ["As", "4i", 0.3734, 0, 0.7107], ["O", "4i", 0.2313, 0, 0.5265], ["O", "4i", 0.3058, 0, 0.9159], ["O", "8j", 0.0057, 0.2426, 0.307]], "relaxed_in": "r²SCAN+U (U = 1 eV on Cr)", "starting_structure": "a calculated one from the Alexandria database"}, "values": {"anisotropy_constant_MJ_per_m3": 0.098, "anisotropy_energy_meV_per_magnetic_atom": 0.098, "easy_axis": "[1 −0.06 0.87]", "hard_axis": "[0.01 1 0.03]", "direction_is_clear_of_the_known_error": null, "orbital_moments_μB": {"spins along [1 −0.06 0.87]": {"Cr": -0.042, "O1": 0.003}, "spins along [−0.74 −0.05 1]": {"Cr": -0.029, "O1": 0.001}}}, "ground_state": {"method": "r²SCAN+U", "program": "dft", "energy_above_hull_meV_per_atom": 50, "magnetic_order": "antiferromagnetic"}, "notes_on_the_results": {"notes": ["These values may be far off, even in sign, since it is an insulator whose Cr has 2 of one spin's d orbitals, and none of the other's, over 80% full.", "Spin–orbit coupling is added to the collinear state by second variation. In r²SCAN the spin moments within atomic spheres are Cr ±1.68, O1 ±0.06 μB. This calculation leaves out the U, so its moments and gap differ from the ground state's. Without spin–orbit coupling, and on a rough k-mesh, the gap is about 0.6 eV.", "The easiest direction comes out as [1 −0.06 0.87]. Spins along [−0.74 −0.05 1] cost 0.098 meV per magnetic atom more, and along [0.01 1 0.03], the hardest, 0.300. The barrier between the first two is K = 0.098 MJ/m³. In our tests on insulators semilocal functionals have missed by as much as this K, so which direction is easiest is in some doubt. The order has less symmetry than the crystal, and this is for the domain whose spins are reversed by the shortest step along [110] and kept by that along [1 −1 0].", "In meV per magnetic atom, the energy along [−0.74 −0.05 1] less that along [1 −0.06 0.87] is made of +0.099 from spin–orbit coupling in second variation and −0.002 from the dipolar fields between the atoms (without a sample's shape). Half the change in each element's spin–orbit energy is Sr +0.000, Cr +0.087, As +0.002, O +0.010. That splits what two elements cause together equally between them, and would add up to the first part if second order were exact.", "Orbital moments are means over a site's atoms, projected on orthogonalised (Löwdin) atomic orbitals, in second variation, and positive where parallel to the atom's spin.", "The dipolar part is summed over the spin density of the run without spin–orbit coupling. It leaves out each atom's field on itself, taking an atom to be all the points that lie nearest to it. With touching spheres as the atoms, it would be −0.003 meV per magnetic atom, in place of −0.002.", "In its projected form, r²SCAN sees the spin density only along the direction that is being tested, so a tilt of the spins away from that direction has no exchange field.", "The finest k-mesh has 432 points, with a smearing of 0.05 eV. The directions are compared by their free energies at that smearing. The PAW data and the cutoff, of 594 eV, are the defaults of the DFT code.", "The remaining notes are on the crystal's structure and ground state.", "In our tests on oxides of tetravalent or pentavalent Cr, so narrow a gap in r²SCAN with a U was typically a quarter of HSE06's. So it may be several times too narrow, though the only one that we could set against measurement was too wide."]}, "run_times": {"this_property": ["r²SCAN single point (24 atoms, 54 k-points, spin-polarised): 33 s on 8 vCPUs (Intel Xeon).", "NumPy and SciPy, dipolar sum over the spin density: 10 s on 8 vCPUs (Intel Xeon).", "r²SCAN single point with force-theorem magnetic anisotropy, continued from the converged state (24 atoms, 54 k-points, 432-point k-mesh for the non-self-consistent bands, spin-polarised): 6.5 min on 8 vCPUs (Intel Xeon).", "Together these used 57 vCPU-minutes."]}}